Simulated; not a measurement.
{"formula": "TiFePt6", "space_group": "P4/mmm", "property": "magnetic ground state among collinear orders", "method": {"name": "r²SCAN", "program": "dft", "known_error": "On metals of V to Ni other than oxides and halides in our tests, it told rightly whether a magnet has a net moment or is an antiferromagnet in 82 of 96, made strong magnets' net moments 14% too large on average, and gave moments to 13 of 22 that have no magnetic order. Its competing phases and elements may have used one too. Put on one zero, their energies agreed within 0.13 meV per atom in nine of ten, but about one magnetic run in fifty ended in another state."}, "notes": ["The moments are spins alone, and a site's is that within a sphere whose radius is about 0.4 of its atom's shortest bond.", "A label such as Pt3 counts that element's sites, in the structure's order.", "The values with spin–orbit coupling rest on a further run, with no atom moved and the spins started along c. All the others leave it out.", "Plain r²SCAN's moments in the antiferromagnetic metals that we tested were about right where the measured ones are large, but 1 to 2 μB too high where those are about 2 μB or less. Plain r²SCAN also gives moments, small or large, to many metals that have no magnetic order."], "caution": "Some of these results are doubtful; see the notes after them.", "values": {"magnetic_order": "antiferromagnetic", "kind_of_order_is_decided_in_this_method": true, "net_moment_μB_per_formula_unit": 0.0, "site_moments_μB": {"Fe": [3.64, -3.64], "Pt3": [0.06, -0.06, 0.0]}, "with_spin_orbit": {"sizes_of_spin_moments_μB": {"Fe": 3.62}}, "without_it_on_the_same_k_points": {"sizes_of_spin_moments_μB": {"Fe": 3.64}}, "list_of_orders": [{"order": "the ground state's order (spins opposed in half of the Fe–Fe pairs at 3.91 Å and all at 7.78 Å)", "energy_meV_per_magnetic_atom": -43}, {"order": "spins opposed in half of the Fe–Fe pairs at 3.91 Å and none at 7.78 Å", "energy_meV_per_magnetic_atom": -40}, {"order": "parallel spins", "energy_meV_per_magnetic_atom": 0}, {"order": "spins opposed in none of the Fe–Fe pairs at 3.91 Å and all at 7.78 Å", "energy_meV_per_magnetic_atom": 9.4}, {"order": "spins opposed in all of the Fe–Fe pairs at 3.91 Å and all at 7.78 Å", "energy_meV_per_magnetic_atom": 25}]}, "structure": {"cell": {"a": 3.9, "c": 7.81}, "sites": [["Ti", "1a", 0, 0, 0], ["Fe", "1b", 0, 0, 0.5], ["Pt", "1c", 0.5, 0.5, 0], ["Pt", "1d", 0.5, 0.5, 0.5], ["Pt", "4i", 0, 0.5, 0.2487]], "relaxed_in": "r²SCAN", "starting_structure": "a calculated one from the Alexandria database"}, "ground_state": {"method": "r²SCAN", "program": "dft", "energy_above_hull_meV_per_atom": 0}, "notes_on_the_results": {"notes": ["By their coarse meshes of k-points, the list's energies can be several meV off.", "Spins are opposed in half of the Fe–Fe pairs at 3.90 Å and in all at 5.52 Å. The spins form alternating (101) layers, 3.5 Å apart.", "This is the lowest state found from eight collinear starts. The list's distances and energies, per Fe, are from rougher runs with fewer k-points, on the structure relaxed from parallel spins. With the two compared states relaxed and with the full k-points, this state lies 43 meV per Fe below parallel spins. The list leaves out further states, from +29 up."]}}